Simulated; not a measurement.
{"formula": "MgZrGaAl", "space_group": "Pmmm", "property": "plasma frequency and Fermi velocity", "method": {"name": "r²SCAN", "program": "The DFT code and BoltzTraP2 26.3.1", "known_error": "In our tests on 28 metals, its plasma frequencies missed the measured ones by 13% in the median and were mostly too high, most of all in the magnets Fe and FeSn, at 1.7 and 2.6 times the measured."}, "notes": ["BoltzTraP2 interpolated the bands from 432 irreducible k-points. The sums over the Fermi surface are at 300 K, without spin–orbit coupling. The plasma frequency is Drude's, unscreened. All electrons are taken to have one mean free path λ, which isn't calculated. Correlations that make electrons heavier are left out."], "structure": {"cell": {"a": 4.065, "b": 4.202, "c": 4.216}, "sites": [["Mg", "1a", 0, 0, 0], ["Zr", "1g", 0, 0.5, 0.5], ["Ga", "1f", 0.5, 0.5, 0], ["Al", "1d", 0.5, 0, 0.5]], "relaxed_in": "r²SCAN", "starting_structure": "a calculated one from the Alexandria database"}, "values": {"plasma_frequency_eV": 5.12, "rms_fermi_velocity_1e5_m_per_s": 8.38, "resistivity_times_mean_free_path_1e-16_ohm_m2": 16.8, "lowest_plasma_frequency_eV": 4.84, "highest_plasma_frequency_eV": 5.37, "resistivity_times_mean_free_path_along_best_axis_1e-16_ohm_m2": 15.8, "resistivity_times_mean_free_path_along_worst_axis_1e-16_ohm_m2": 18.6}, "ground_state": {"method": "r²SCAN", "program": "dft", "energy_above_hull_meV_per_atom": 41, "magnetic_order": "none"}, "notes_on_the_results": {"notes": ["The plasma frequency is 5.37 eV along a, 5.13 along b and 4.84 along c, with a root mean square of 5.12. On their own k-mesh, these sums have 0.26 states per eV and atom at the Fermi level.", "The resistivity times λ is 15.8 × 10⁻¹⁶ Ω m² along b, 16.2 along a and 18.6 along c, with a harmonic mean of 16.8."]}, "run_times": {"this_property": ["r²SCAN single point with band energies, 3 runs (4 atoms, 588 k-points): from 8 s (bands at 189 k-points) to 12 s (bands at 320 k-points) on 4 vCPUs (AMD EPYC), summing to 30 s.", "BoltzTraP2, band interpolation and Boltzmann transport, 2 runs (4 atoms, 3 bands): 7 s (189 irreducible k-points) and 8 s (432 irreducible k-points) on 4 vCPUs (Intel Xeon).", "Together these used 3.0 vCPU-minutes."]}}